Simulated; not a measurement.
{"formula": "RbKSnS3", "space_group": "P-1", "property": "electric field gradients and quadrupole couplings", "method": {"name": "r²SCAN+rVV10", "program": "dft", "known_error": "In our tests on 74 crystals, 83 quadrupole couplings of various elements lay typically 10% from the measured ones, and within 25% four times in five, though small ones can be far off."}, "notes": ["The gradients are for atoms at rest. Vzz is the tensor's principal value of largest size. A coupling is the size of eQVzz/h, for the isotope's tabulated quadrupole moment Q (Stone, IAEA, INDC(NDS)-0833, 2021). A site's number counts its element's sites in the structure's order.", "Spin–orbit coupling is left out, which can move the gradients at and beside Sn. In our tests it moved some heavy elements' by next to nothing, and Bi's in Bi₂Se₃ by over half.", "The remaining notes are on the crystal's structure and ground state.", "The gap in r²SCAN+rVV10 is typically 20 to 30% too narrow, by our tests."], "caution": "Some of these results are doubtful; see the notes after them.", "values": {"sites": {"Rb": {"Vzz_1e21_V_per_m2": -2.79, "asymmetry": 0.86, "isotope": "87Rb", "quadrupole_coupling_size_MHz": 8.99, "highest_NQR_line_MHz": 5.02}, "K": {"Vzz_1e21_V_per_m2": 0.87, "asymmetry": 0.29, "Vzz_axis": "at 71° to its shortest bond (to S)", "isotope": "39K", "quadrupole_coupling_size_MHz": 1.26, "highest_NQR_line_MHz": 0.639}, "Sn": {"Vzz_1e21_V_per_m2": -14.0, "asymmetry": 1.0}, "S1": {"Vzz_1e21_V_per_m2": 16.2, "asymmetry": 0.11, "isotope": "33S", "quadrupole_coupling_size_MHz": 27.2, "highest_NQR_line_MHz": 13.6}, "S2": {"Vzz_1e21_V_per_m2": -12.6, "asymmetry": 0.52, "isotope": "33S", "quadrupole_coupling_size_MHz": 21.1, "highest_NQR_line_MHz": 11.0}, "S3": {"Vzz_1e21_V_per_m2": 16.1, "asymmetry": 0.09, "isotope": "33S", "quadrupole_coupling_size_MHz": 27.1, "highest_NQR_line_MHz": 13.6}}}, "structure": {"cell": {"a": 6.809, "b": 7.551, "c": 8.278, "alpha": 75.75, "beta": 72.46, "gamma": 66.35}, "sites": [["Rb", "2i", 0.1491, 0.4615, 0.1909], ["K", "2i", 0.416, 0.7942, 0.3706], ["Sn", "2i", 0.1452, 0.9335, 0.8041], ["S", "2i", 0.1375, 0.175, 0.5645], ["S", "2i", 0.2297, 0.0404, 0.0286], ["S", "2i", 0.3449, 0.6056, 0.7701]], "relaxed_in": "r²SCAN+rVV10", "starting_structure": "a calculated one from the Open Quantum Materials Database"}, "ground_state": {"method": "r²SCAN+rVV10", "program": "dft", "energy_above_hull_meV_per_atom": 0, "magnetic_order": "none"}, "notes_on_the_results": {"notes": ["Where the asymmetry is near 1, Vzz's sign and axis say little."]}, "run_times": {"this_property": ["r²SCAN+rVV10 single point with electric field gradients (12 atoms, 120 k-points): 7 s on 16 vCPUs (AMD EPYC)."]}}